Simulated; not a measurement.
{"formula": "YPb2", "space_group": "Cmcm", "property": "relaxed structure and formation energy", "method": {"name": "r²SCAN", "program": "our DFT code", "known_error": "On alloys and other crystals with few anions or none in our tests, it missed measured formation enthalpies by 0.05 eV per atom and volumes by 1.5% on average. Its competing phases and elements may have used one too. Put on one zero, their energies agreed within 0.13 meV per atom in nine of ten, but about one magnetic run in fifty ended in another state."}, "notes": ["A learned potential took the relaxation's first steps, and DFT finished it. No distortion of lower symmetry was looked for, except any that an order of spins or orbitals brings, so the crystal may be unstable against one.", "The values with spin–orbit coupling rest on a further run, with no atom moved. All the others leave it out. In our tests on six compounds, our DFT code and VASP differed by 0.01 eV per atom on average in the coupling's effect on the formation energy.", "The hull is built from a list of measured and predicted phases of these elements, in the same method. Most of those were relaxed by a learned potential and then loosely by DFT, which in a few left the potential's cell as it was.", "In our tests the cohesive energies of 22 transition metals missed by 0.4 eV per atom on average, and a compound carries its elements' errors in proportion.", "Without spin–orbit coupling, which lowers free atoms of Tl, Pb, Bi and Po, the cohesive energy is too high.", "The states at the Fermi level are averaged over about 0.1 eV.", "A label such as Pb1 counts that element's sites, in the structure's order.", "The formation energy is relative to hcp Y (ferromagnetic in r²SCAN, unlike the real metal; the moments lower it by about 40 meV per atom) and fcc Pb."], "values": {"formation_energy_eV_per_atom": -0.511, "energy_above_hull_meV_per_atom": 0, "cohesive_energy_eV_per_atom": 3.76, "band_gap_eV": 0.0, "states_at_fermi_level_per_eV_per_atom": 0.45, "unenhanced_sommerfeld_coefficient_mJ_per_K2_per_mol_of_atoms": 1.07, "density_g_per_cm3": 9.77, "volume_Å3_per_atom": 28.52, "magnetic_order": "none", "formation_energy_with_spin_orbit_eV_per_atom": -0.537, "band_gap_with_spin_orbit_eV": 0.0, "states_at_fermi_level_with_spin_orbit_per_eV_per_atom": 0.55, "dimensions_of_bonding": 3, "is_polar": false, "nearest_neighbours_Å": {"Pb–Pb": 3.16, "Y–Pb": 3.23}, "neighbours": {"Y": "10 Pb at 3.23 to 3.56 Å and 2 Y at 3.97 Å", "Pb1": "6 Pb (2 at 3.16, 2 at 3.82 and 2 at 3.87 Å) and 6 Y (4 at 3.23 and 2 at 3.56 Å)", "Pb2": "8 Pb (4 at 3.18, 2 at 3.82 and 2 at 3.87 Å) and 4 Y (2 at 3.41 and 2 at 3.44 Å)"}, "lowest_mixture_of_other_formulas": [{"formula": "Y5Pb11", "space_group": "Immm", "share_of_atoms": 0.914, "formation_energy_eV_per_atom": -0.476, "structure_is_by_analogy": true}, {"formula": "Y5Pb4", "space_group": "Pnma", "share_of_atoms": 0.086, "formation_energy_eV_per_atom": -0.76, "structure_is_from": "the Materials Project"}], "energy_above_that_mixture_meV_per_atom": -11}, "measured": ["Measured at an unlisted temperature: a = 4.550 Å, b = 16.460 Å and c = 4.450 Å (Transactions of the American Society for Metals 60, 119, 1967; COD 1523371). The relaxed volume is 2.7% larger. In the measured cell, the relaxed fractional coordinates put every atom within 0.08 Å of its measured place.", "Measured on YPb2 (phase not stated): formation enthalpy -111.7 kJ/mol (direct isoperibol calorimetry).", "Measured on YPb2 (phase not stated): formation enthalpy -0.3859 eV/atom (direct isoperibol calorimetry).", "Measured on YPb2 (phase not stated): formation enthalpy -111.7 kJ/mol, or -0.3859 eV/atom (direct isoperibol calorimetry).", "Measured: volume 27.77 Å³/atom (diffraction)."], "structure": {"cell": {"a": 4.515, "b": 16.888, "c": 4.49}, "sites": [["Y", "4c", 0, 0.0971, 0.25], ["Pb", "4c", 0, 0.4343, 0.25], ["Pb", "4c", 0, 0.7484, 0.25]], "relaxed_in": "r²SCAN", "before_relaxation": {"source": "a measured one from the Crystallography Open Database", "space_group": "Cmcm", "cell": {"a": 4.55, "b": 16.46, "c": 4.45}, "sites": [["Y", "4c", 0, 0.1, 0.25], ["Pb", "4c", 0, 0.43, 0.25], ["Pb", "4c", 0, 0.75, 0.25]]}}, "notes_on_the_results": {"notes": ["Learned potentials relaxed some other structures of this formula and put them higher, and DFT didn't calculate them, so one may still be lower. The nearest is in space group I4_1/amd, and is estimated to lie about 10 meV per atom higher.", "The relaxed crystal is itself among the listed phases, one from the Materials Project, and the Materials Project or the COD lists a sample in its space group.", "No lower state came from starting with parallel or opposed spins."]}, "run_times": {"relaxation_and_ground_state": ["Our DFT code, r²SCAN single point, 10 runs: from 6 s (6 atoms, 224 k-points, light settings) to 24 s (12 atoms, 112 k-points, spin-polarised, light settings) on 4 vCPUs (AMD EPYC), summing to 2.0 min.", "Our DFT code, r²SCAN single point, 3 runs (12 atoms, spin-polarised, light settings): from 6 s (108 k-points) to 9 s (120 k-points) on 16 vCPUs (AMD EPYC), summing to 21 s.", "Our DFT code, r²SCAN relaxation (6 atoms, 224 k-points, 5 steps): 14 s on 4 vCPUs (AMD EPYC).", "Our DFT code, r²SCAN relaxation (6 atoms, 512 k-points, 5 steps): 11 s on 16 vCPUs (AMD EPYC).", "Our DFT code, r²SCAN single point with band energies (6 atoms, 280 k-points, bands at 238 k-points): 5 s on 16 vCPUs (AMD EPYC).", "Our DFT code, r²SCAN single point with density of states (6 atoms, 100 k-points, 800-point k-mesh for the density of states): 12 s on 4 vCPUs (AMD EPYC).", "Our DFT code, r²SCAN+SOC single point with density of states (6 atoms, 100 k-points, 800-point k-mesh for the density of states): 13 s on 16 vCPUs (AMD EPYC).", "Together these used 23 vCPU-minutes."]}}